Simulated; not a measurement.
{"formula": "ZnWO4", "space_group": "P2/c", "property": "the optical frequencies, with the atoms that move in each", "method": {"name": "lattice dynamics at Γ, starting from the crystal as relaxed in vdW-DF3-opt2", "program": "VASP 6.6.1", "run_in": "vdW-DF3-opt2", "as_run": ["VASP calculated the vibrations at Γ from displacements in vdW-DF3-opt2, for the relaxed crystal."], "in_general": "The harmonic frequencies at the zone centre of the primitive cell are calculated in the ground state's own method and magnetic order, for a metal or an insulator. They leave out the longitudinal shift, anharmonicity and the rest of the zone, so they can't show that a crystal is stable. Against 15 or more crystals' measurements, r²SCAN's and HSE06's highest frequency was typically 2 or 3% off, more if soft. Our DFT code gives the force constants, or VASP the forces on displaced atoms, from which our own scripts take them. The scripts impose the crystal's symmetry and the acoustic sum rule, and find the modes."}, "notes": ["VASP calculated the vibrations at Γ from displacements in vdW-DF3-opt2, for the relaxed crystal."], "structure": {"cell": {"a": 4.683, "b": 5.744, "c": 4.935, "beta": 90.58}, "sites": [["Zn", "2e", 0, 0.1792, 0.25], ["W", "2f", 0.5, 0.6816, 0.25], ["O", "4g", 0.2432, 0.1235, 0.5969], ["O", "4g", 0.2827, 0.3947, 0.0645]], "relaxed_in": "vdW-DF3-opt2", "starting_structure": "a measured one from the Crystallography Open Database"}, "values": {"lowest_optical_vibration_at_Γ_in_cm⁻¹": 88, "highest_vibration_at_Γ_without_the_longitudinal_shift_in_cm⁻¹": 877}, "notes_on_the_results": {"notes": ["Optical vibrations at Γ in cm⁻¹, each with the element that has the largest share of its kinetic energy: 88 (77% W), 119 (58% Zn), 137 (51% Zn), 141 (75% Zn), 155 (79% Zn), 164 (71% Zn), 173 (75% Zn), 186 (74% O), 192 (51% W), 234 (84% O), 254 (86% O), 268 (98% O), 268 (41% W), 270 (62% O), 306 (98% O), 309 (94% O), 328 (89% O), 331 (98% O), 351 (92% O), 392 (98% O), 417 (100% O), 447 (98% O), 496 (98% O), 500 (96% O), 529 (100% O), 537 (89% O), 644 (96% O), 651 (97% O), 691 (97% O), 741 (89% O), 770 (91% O), 835 (99% O), 877 (97% O). In a polar crystal these are the transverse frequencies.", "Each element's frequency in cm⁻¹, if one of its atoms moved in every primitive cell, all in step, with the other atoms held, as a root mean square over sites and directions: Zn 168, W 247 and O 502. The root mean square of all the frequencies at Γ, with the three acoustic ones as zero, is 428 cm⁻¹."]}, "run_times": {"this_calculation": ["VASP, vdW-DF3-opt2 forces in one displaced cell for Γ phonons, 18 runs (12 atoms, 108 k-points): 2.5 to 5.0 min each on 16 vCPUs, summing to 65 min."]}}